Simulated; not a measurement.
{"formula": "Li2AcReN4", "space_group": "Pmn2_1", "property": "electric field gradients and quadrupole couplings", "method": {"name": "r²SCAN", "program": "dft", "known_error": "In our tests on 74 crystals, 83 quadrupole couplings of various elements lay typically 10% from the measured ones, and within 25% four times in five, though small ones can be far off."}, "notes": ["The gradients are for atoms at rest. Vzz is the tensor's principal value of largest size. A coupling is the size of eQVzz/h, for the isotope's tabulated quadrupole moment Q (Stone, IAEA, INDC(NDS)-0833, 2021). A site's number counts its element's sites in the structure's order. The gradients are calculated with harder PAW data than usual, which can change the gradients at elements other than Re by about a tenth.", "Spin–orbit coupling is left out, which can move the gradients at and beside Re. In our tests it moved some heavy elements' by next to nothing, and Bi's in Bi₂Se₃ by over half.", "The remaining notes are on the crystal's structure and ground state.", "The gap in r²SCAN is typically 20 to 30% too narrow, by our tests."], "caution": "Some of these results are doubtful; see the notes after them.", "structure": {"cell": {"a": 7.808, "b": 5.278, "c": 5.324}, "sites": [["Li", "4b", 0.2438, 0.2024, 0], ["Ac", "2a", 0, 0.2336, 0.497], ["Re", "2a", 0, 0.7059, 0.0062], ["N", "2a", 0, 0.3632, 0.9696], ["N", "2a", 0, 0.7485, 0.3448], ["N", "4b", 0.1887, 0.8445, 0.8638]], "relaxed_in": "r²SCAN", "starting_structure": "a calculated one from the Alexandria database"}, "values": {"sites": {"Li": {"Vzz_1e21_V_per_m2": 0.099, "asymmetry": 0.93, "isotope": "7Li", "quadrupole_coupling_size_MHz": 0.095, "highest_NQR_line_MHz": 0.054}, "Ac": {"Vzz_1e21_V_per_m2": 21.1, "asymmetry": 0.26}, "Re": {"Vzz_1e21_V_per_m2": 11.2, "asymmetry": 0.67, "Vzz_axis": "at 89° to its shortest bond (to N)", "isotope": "187Re", "quadrupole_coupling_size_MHz": 524, "highest_NQR_line_MHz": 146}, "N1": {"Vzz_1e21_V_per_m2": -1.1, "asymmetry": 0.63, "isotope": "14N", "quadrupole_coupling_size_MHz": 0.543, "highest_NQR_line_MHz": 0.493}, "N2": {"Vzz_1e21_V_per_m2": -1.27, "asymmetry": 0.16, "isotope": "14N", "quadrupole_coupling_size_MHz": 0.626, "highest_NQR_line_MHz": 0.495}, "N3": {"Vzz_1e21_V_per_m2": 0.92, "asymmetry": 0.8, "isotope": "14N", "quadrupole_coupling_size_MHz": 0.456, "highest_NQR_line_MHz": 0.433}}}, "ground_state": {"method": "r²SCAN", "program": "dft", "energy_above_hull_meV_per_atom": 0, "magnetic_order": "none"}, "notes_on_the_results": {"notes": ["By Löwdin's projections, Re's d orbitals hold 5.02 electrons, and dxy + dx²−y² − (dxz + dyz)/2 − dz² is +0.01, with z along the axis of Vzz. These counts move charge from anions to cations, so they compare only between sites with like neighbours, and to about 0.03 electron. A positive imbalance makes Vzz more positive, but uneven p orbitals, which aren't counted, often outweigh it.", "Where the asymmetry is near 1, Vzz's sign and axis say little."]}, "run_times": {"this_property": ["r²SCAN single point with electric field gradients (16 atoms, 200 k-points, 800 eV cutoff): 2.4 min on 4 vCPUs (Intel Xeon).", "r²SCAN single point (16 atoms, 200 k-points): 74 s on 4 vCPUs (Intel Xeon).", "Together these used 14 vCPU-minutes."]}}